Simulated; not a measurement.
{"formula": "Ba(SCN)2", "space_group": "C2/c", "property": "lattice thermal conductivity", "of": {"temperature_K": 600}, "method": {"name": "the phonons' Boltzmann equation with three-phonon, four-phonon and isotope scattering, and wave-like tunnelling between branches, on forces from r²SCAN", "program": "The DFT code, phono3py 4.13 and FourPhonon 1.3, with our own scripts for the force constants", "known_error": "In our tests near 300 K, some in PBEsol, crystals that were too anharmonic for this method or had imaginary modes came out at 0.3 to 4 times the measured value."}, "notes": ["The crystal is taken as perfectly ordered, and any mixing of its elements on one kind of site, as in a solid solution, would usually lower the conductivity, and greatly if their masses differ widely.", "Wavevectors q are in the reciprocal axes of the conventional cell.", "The remaining notes are on the crystal's structure and ground state.", "The gap in r²SCAN is typically 20 to 30% too narrow, by our tests."], "caution": "Some of these results are doubtful; see the notes after them.", "values": {"conductivity_W_per_m_K": null}, "structure": {"cell": {"a": 10.443, "b": 6.86, "c": 8.541, "beta": 89.56}, "sites": [["Ba", "4e", 0, 0.1036, 0.25], ["C", "8f", 0.1204, 0.356, 0.6073], ["N", "8f", 0.0626, 0.2223, 0.5578], ["S", "8f", 0.2011, 0.4617, 0.1777]], "relaxed_in": "r²SCAN", "starting_structure": "a calculated one from the Materials Project"}, "ground_state": {"method": "r²SCAN", "program": "dft", "energy_above_hull_meV_per_atom": 135, "magnetic_order": "none"}, "notes_on_the_results": {"notes": ["The conductivity isn't settled, since the calculation gives its phonons a mean width of 79.1% of their frequencies, counting none as over 100%, which is too wide for the method, whose limit is 8%. That width may be the method's error, since the crystal has stiff bonds, with phonons up to 2127 cm⁻¹, and where such bonds swing, as in a molecular ion, this method can overstate four-phonon scattering. Without four-phonon scattering, whose calculated rates are unsure once they are so high, the mean width would be 6.8%. The fitted force constants give no imaginary phonon.", "The solution itself came to 1.45 W/(m K), as a mean over directions. That and the figures below may be far off, and count as no values. In our tests, crystals that were too anharmonic mostly came out at 0.4 to 0.9 times their measured conductivities, but CuI at 4 times. The force constants were fitted to the forces in 100 randomly displaced supercells, with Born charges found by perturbation theory with r²SCAN.", "By direction, the solution came to 1.17 W/(m K) along a, 2.53 along b and 0.66 along c, and its principal values are 0.11, 1.72 and 2.53. The lowest lies 36° from c.", "The heat capacity is 1.65 MJ/(m³ K). In displacements as large as classical thermal motion's, the cubic forces are 26% of the harmonic ones. The strongest bonds set that figure, which says little of a loosely held atom. Over all the modes, most of which carry little heat, the phonons' widths are on average 79.1% of their frequencies, and would be 6.8% without four-phonon scattering. Four-phonon collisions make 80% of the scattering of those that carry the heat.", "Half of the heat is carried by phonons below 57 cm⁻¹, and nine tenths below 136, in a spectrum that reaches 2127 and whose widest gap runs from 808 to 2084. Half is carried by free paths of over 0.21 nm, in modes that hold 1.6% of the heat capacity. Half is carried by phonons that are faster than 1.5 km/s, and half by those that live longer than 0.16 ps. These medians follow whichever modes still carry the heat, so more scattering can raise them. Those figures are of the mean over directions. In the worst one, half of the heat is carried by modes that hold 0.40% of the heat capacity, and the carriers' velocities have a median component that way of 1.3 km/s, and their lifetimes a median of 0.21 ps. In the best, those are 1.5%, 0.96 km/s and 0.13 ps.", "By frequency, in steps of 20 cm⁻¹ from zero, the shares of the heat are 29, 18, 4, 16, 11, 7, 6, 2, 2 and 1%, with 4% above 200. By branch, counted from the lowest at each wavevector, the first 6 carry 24, 21, 3, 1, 1 and 1%, and the other 36 together 49%.", "These are the 8 modes with the largest shares of the heat on this mesh of 630 wavevectors, each with its number of equivalent wavevectors, its frequency, speed and lifetime, and their joint share: branch 1 at q = (1/5, 0, −1/7), ×2, 18 cm⁻¹, 2.5 km/s, 2.2 ps, 3.6%; branch 2 at q = (1/5, 0, 0), ×2, 15 cm⁻¹, 2.4 km/s, 1.5 ps, 2.9%; branch 1 at q = (0, 0, 1/7), ×2, 8 cm⁻¹, 1.5 km/s, 4.1 ps, 2.7%; branch 2 at q = (1/5, 0, −1/7), ×2, 18 cm⁻¹, 2.1 km/s, 2.1 ps, 2.5%; branch 2 at q = (1/5, 1/9, −1/7), ×4, 21 cm⁻¹, 2.2 km/s, 0.90 ps, 2.2%; branch 1 at q = (0, 1/9, 1/7), ×4, 14 cm⁻¹, 2.1 km/s, 0.99 ps, 2.1%; branch 2 at q = (0, 0, 1/7), ×2, 12 cm⁻¹, 2.0 km/s, 1.7 ps, 2.1%; branch 1 at q = (1/5, 0, −2/7), ×2, 23 cm⁻¹, 2.4 km/s, 1.5 ps, 1.8%. The modes nearest Γ also stand for the longer waves that the mesh misses, so their shares, and those of the lowest frequencies, depend on the mesh. The four-phonon rates are sampled at random, so the lifetime and share of a mode that is scattered mostly that way can be far off.", "It would be 25% higher without four-phonon scattering, the same with one isotope of each element, and the same by relaxation times. Tunnelling between modes gives 98% of it, or 1.4 W/(m K), which is left out of the shares of the heat above. In grains of 100 nm, whose walls scatter every phonon, it is 1.45 W/(m K), or 100% as much. Of the heat in those grains, tunnelling aside, half is carried below 59 cm⁻¹ and nine tenths below 137, and the lowest three branches carry 47%. With the bulk crystal's tunnelling, the conductivity within such a grain is 1.17 W/(m K) along a, 2.53 along b and 0.66 along c. Tunnelling isn't calculated again for the mean values without four-phonon scattering, with one isotope of each element and in grains, but is held at 1.4 W/(m K).", "By the fitted force constants, the lowest optical mode at Γ is 28 cm⁻¹, with 71% of its kinetic energy on S and 24% on Ba; and the lowest mode of the waves that double the cell, at q = (0, 0, 1/2), is 25 cm⁻¹, moving the atoms mostly along a, with 68% of its kinetic energy on Ba and 21% on S. Under 40 cm⁻¹ the fit can be off by tens of cm⁻¹, and can hide a weak instability.", "At 600 K its phonons are strongly damped. Heat then also shifts their frequencies, which is left out, and can change the value by a third or more. The widths and the four-phonon share may be too high, and the conductivity too low, since the crystal has stiff bonds, with phonons up to 2127 cm⁻¹, and where such bonds swing, as in a molecular ion, this method can overstate four-phonon scattering.", "A separate calculation of its harmonic spectrum, by frozen waves, found no imaginary mode at its own wavevectors."]}, "run_times": {"this_property": ["Drawing of randomly displaced supercells: 1 s on 4 vCPUs (AMD EPYC).", "r²SCAN single point, 88 runs: from 5 s (56 atoms, 4 k-points) to 15 s (70 atoms, 4 k-points) on 16 vCPUs (AMD EPYC), summing to 14 min.", "r²SCAN single point, 16 runs: from 13 s (42 atoms, 4 k-points) to 24 s (70 atoms, 2 k-points) on 4 vCPUs (AMD EPYC), summing to 4.5 min.", "r²SCAN DFPT permittivity and Born charges with their ground state (14 atoms, 36 k-points, further k-points of its own for the field's response): 9 s on 16 vCPUs (AMD EPYC).", "phono3py and FourPhonon, phonon Boltzmann transport with three-phonon scattering and randomly sampled four-phonon processes, after a fit of force constants to given forces (14 atoms, 630 three-phonon q-points): 8.8 min on 16 vCPUs (AMD EPYC).", "Together these used 6.3 vCPU-hours."]}}